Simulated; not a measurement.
{"property": "capture of carriers at a defect's level", "host": "β-Ga₂O₃", "formula": "Ga2O3", "space_group": "C2/m", "defect": "Si on a site of Ga next to a vacancy of Ga", "symbol": "Si_Ga–v_Ga", "level": "(+2/+1)", "lies_on": "site 1 of Ga's 2 kinds (4 O at a mean 1.84 Å in the crystal) and site 1 of Ga's 2 kinds (4 O at a mean 1.84 Å in the crystal)", "series": ["Capture at the levels of Si_Ga–v_Ga in β-Ga₂O₃", "Capture at the (+2/+1) level of Si_Ga in β-Ga₂O₃, alone and with a neighbouring defect", "Capture at the (+2/+1) level of v_Ga in β-Ga₂O₃, alone and with a neighbouring defect"], "method": "Every value is calculated by DFT, and not measured, in our plane-wave PAW DFT code. Each is under its method's name: the screened hybrid HSE06; DD-r²SCAN, which is r²SCAN with a share of 1/ε∞ = 0.265 of unscreened exact exchange; the middle-range hybrid HISS; or plain r²SCAN, whose gap is too narrow. The cell has 170 sites, on r²SCAN's lattice, with one mean-value k-point and smooth cutoffs centred on 510 eV (HSE06 and HISS) and 540 eV (DD-r²SCAN and r²SCAN). Each charge's start came from a search of many sites, shapes and spins in r²SCAN and HSE06, on an earlier build, or from further HSE06 relaxations that bettered it. HSE06 relaxed those starts. To find two states that a downhill path joins, one charge's structure is then given the other charge and relaxed. Each method relaxed both states at those spins, and followed each along the line through the minima, with closed shells kept unpolarised. Lower electronic states were searched for at both minima's structures, and not at the other points. The points take a looser SCF tolerance than the default, which moved a test's energy by under 0.2 meV. Where the carrier leaves its orbital on the defect, the difference of the two curves is extended as a straight line. Levels have Kumagai and Oba's correction (Phys. Rev. B 89, 195205), and count from that method's own band edges. The ions beyond the cell are added, as a second vibration that a point charge displaces, to the relaxation energies, Huang–Rhys factors, light, barriers and cross-sections. Cross-sections follow Alkauskas, Yan and Van de Walle (Phys. Rev. B 90, 075202), on each method's anharmonic curves. All take HSE06's electron–phonon coupling with the bands within 26 meV of the edge, uncorrected for the cell's charge, and a point charge's Sommerfeld factor at HSE06's harmonic mean mass. That analysis is by our own code. There is no spin–orbit coupling, dispersion term, vibrational entropy or narrowing of the gap by vibrations.", "lab_check": {"result": "This kind missed most of the marks that were set before it was compared with measurements. Only its levels passed. The figures are HSE06's, mostly for Si, Ge and GaN, and no gate oxide or silicon nitride was checked.", "levels": "Passed in HSE06 and DD-r²SCAN, and missed in the other two. 55 of 57 were found, and missed by 0.13 eV on average (10% of the gap), and by up to 0.67. DD-r²SCAN's missed by 0.13, HISS's by 0.18 and r²SCAN's by 0.28. Differences within a host missed by 0.14 eV, which is 90% of their mean size, though those over 0.2 eV had the right sign in 93% of pairs. The only three in oxides (Ga₂O₃ and ZnO) were all about 0.4 eV too shallow (34 to 71% of their depth). HSE06's gaps of GaN and AlN are 8% too narrow, and the other hybrids' 5 to 16% too wide. Oxides' gaps may be further off.", "relaxation_energies": "Missed. 20 were too large by 0.17 eV on average (53% of the measured mean), as an offset and not a factor, and the other hybrids' were larger still. In GaN about 0.07 eV of that comes from how the measured ones are defined. Changes within a host were good to 28%, and those over 0.1 eV had the right sign in 96% of pairs. Ten phonon energies were 37% too low, largely as they leave out the ions beyond the cell.", "light": "Missed. All 16 energies were too low, by 0.45 eV on average (17%; DD-r²SCAN's missed by 12% and HISS's by 11%) and by up to 1.3 in ZnO, though changes over 0.2 eV within a host all had the right sign. Ten widths in GaN were within 11% on average, but their order was unreliable.", "cross_sections": "Missed badly. 30 of 44 got a value. The 16 that release under three times their relaxation energy were off by a median factor of 10, and by up to 10⁵. The other 14 were off by a median factor of about 6,000, and by up to 10¹⁰ or more, nearly all too low, as were all 7 at attractive centres.", "barriers": "Missed. The cross-sections' own had a value for only 11, which missed by 0.02 eV on average, or as much as their size. Of the 16 classical barriers on the curves, 8 were under 0.1 eV, and the rest were 0.12 to 2.3 eV. So a high barrier or a small cross-section here doesn't show that the real capture is slow."}, "known_error": "A random sample, of 69 levels of 25 defects, was repeated in HSE06 in a cell about twice as large, at one k-point. In gaps over 2 eV the levels moved by 0.3% of the gap on average, the relaxation energies by 1.5% of their mean and the barriers by 5% of theirs. In narrower gaps those were 1.3%, 7% and 27%, the last mostly in a few cases. Cross-sections typically moved under twofold, but at worst by over 10⁵ (in Ge). By the later, fuller set of those repeats, about one in nine distances between the minima, and one in seven Huang–Rhys factors, moved by 10% or more. Searching 26 crossings in all coordinates changed their barriers by about 20% of their mean, and lowered 5 by over 0.1 eV. In a small cell, VASP's HSE06 repeated 172 sums of the two relaxation energies to 0.3% of their mean in the wider gaps, and to 0.5% in the narrower. In one more it ended in another electronic state, and was 55% higher. A barrier that rests on an extended curve is rough. Searching 61 defects again, with three times the random moves, found a lower state at 7 of their 183 stable charges (4%).", "definitions": "Q is the mass-weighted distance along the straight line from the higher charge's minimum (x = 0) to the lower's (x = 1). A charge's relaxation energy is its energy at the other's structure above its own minimum. Its phonon energy is from the cell's curvature along Q about that minimum, and its Huang–Rhys factor counts the phonons in its relaxation. A barrier on the curves is the least classical energy at which the two states meet, with the carrier at its band's edge. Tunnelling or a crossing off the line can make a real activation energy far lower, and a repulsive centre's field adds to it. Marcus's is (released − λ)²/4λ, for the mean relaxation energy λ, where the two are within twofold. A capture is inverted if it releases more than the final charge's relaxation energy. Light's energies are vertical ones, between the level and that band's edge. They're given where they lie in the gap and both charges keep the carrier on the defect, and don't show that it glows. A width is at half height, for a Gaussian. It takes one vibration along the line for all those in the cell, and so is narrower than they would give wherever soft and stiff ones both take part. A cross-section is for direct capture by many phonons alone, into one final structure, and is the coefficient over √(3kT/m), with the density-of-states mass. It leaves out capture through excited or hydrogen-like states, other vibrations, Auger capture and light, so a real one can be far larger. The carrier is taken to be in its band, though many oxides trap holes by themselves. A host's atom between the sites, with an empty site beside it, has sometimes just swung aside by about 1 Å, with its bonds whole. A small v is a vacancy.", "notes_with_values_in_HSE06_unless_they_name_another_method": ["In this host HSE06 traps a hole with no defect, about 0.24 eV from its band's edge. So a defect binds one only by as much as its level is deeper than that.", "Some of these results are doubtful; see the notes after them."], "band_gap_eV": {"HSE06": 4.21, "DD-r²SCAN": 5.54, "HISS": 5.39, "r²SCAN": 3.02}, "level_above_valence_band_eV": {"HSE06": 0.45, "DD-r²SCAN": 1.21, "HISS": 1.03, "r²SCAN": 0.49}, "distance_between_the_minima_u½Å": {"HSE06": 2.23, "DD-r²SCAN": 2.3, "HISS": 2.37, "r²SCAN": 7.27}, "longest_move_of_an_atom_Å": {"HSE06": 0.23, "DD-r²SCAN": 0.18, "HISS": 0.17, "r²SCAN": 0.69}, "part_of_each_relaxation_energy_from_ions_beyond_the_cell_eV": 0.3, "states": [{"charge": 2, "net_spin_μB": 2, "structure_in_HSE06": "One Si lies on a 4-fold site of Ga, with 4 O at 1.63 to 1.68 Å. A 4-fold site of Ga is empty, 3.07 Å from the Si. Of the host's other atoms, these have drawn together: O–O from 2.95 to 1.30 Å. Of the host's other atoms, these have drawn apart: O–Ga from 1.94 to 2.89 Å and Ga–O from 1.94 to 2.84 Å.", "relaxation_is_a_rough_one_from_an_extended_curve_in": "r²SCAN", "relaxation_energy_eV": {"HSE06": 0.64, "DD-r²SCAN": 0.86, "HISS": 0.94, "r²SCAN": 1.25}, "phonon_energy_meV": {"HSE06": 39, "DD-r²SCAN": 41, "HISS": 41, "r²SCAN": 17}, "Huang_Rhys_factor": {"HSE06": 13.0, "DD-r²SCAN": 17.0, "HISS": 19.0, "r²SCAN": 60.0}}, {"charge": 1, "net_spin_μB": 1, "structure_in_HSE06": "One Si lies on a 4-fold site of Ga, with 4 O at 1.58 to 1.68 Å. A 4-fold site of Ga is empty, 2.99 Å from the Si. Of the host's other atoms, these have drawn together: O–O from 2.95 to 1.30 Å. Of the host's other atoms, these have drawn apart: O–Ga from 1.94 to 2.93 Å and Ga–O from 1.94 to 2.80 Å.", "relaxation_energy_eV": {"HSE06": 1.46, "DD-r²SCAN": 1.62, "HISS": 1.7, "r²SCAN": 2.14}, "phonon_energy_meV": {"HSE06": 46, "DD-r²SCAN": 50, "HISS": 50, "r²SCAN": 31}, "Huang_Rhys_factor": {"HSE06": 29.0, "DD-r²SCAN": 30.0, "HISS": 32.0, "r²SCAN": 63.0}}], "electron_capture": {"reaction": "Si_Ga–v_Ga(+2) + e⁻ → Si_Ga–v_Ga(+1)", "centre": "attractive", "energy_released_eV": {"HSE06": 3.76, "DD-r²SCAN": 4.33, "HISS": 4.36, "r²SCAN": 2.53}, "barrier_rests_on_an_extended_curve_in": "HSE06, DD-r²SCAN, HISS and r²SCAN", "barrier_on_the_curves_eV": {"r²SCAN": 0.04}, "Marcus's_barrier_eV": {"DD-r²SCAN": 1.93, "HISS": 1.76, "r²SCAN": 0.1}, "emitted_light_eV": {"HSE06": 2.3, "DD-r²SCAN": 2.71, "HISS": 2.67, "r²SCAN": 0.39}, "its_width_at_0_K_eV": {"HSE06": 0.66, "DD-r²SCAN": 0.68, "HISS": 0.69}, "absorbed_light_that_frees_the_carrier_eV": {"DD-r²SCAN": 5.18, "HISS": 5.3}, "doubts_on_the_cross_section": "An attractive centre often captures much faster through its hydrogen-like states.", "direct_multiphonon_cross_section_at_300_K_cm²": {"HSE06": 5.4e-24, "DD-r²SCAN": "under 1e-24", "HISS": "under 1e-24"}, "in_HSE06": {"coupling_eV_per_u½Å": 0.0053, "coupling_taken_at": "Si_Ga–v_Ga(+2)", "Sommerfeld_factor_at_300_K": 15.0, "coefficient_at_300_K_cm³_per_s": 1.2e-16, "cross_section_cm²": {"150 K": "under 1e-24", "450 K": 1.2e-22}, "its_activation_energy_near_300_K_eV": 0.18}}, "hole_capture": {"reaction": "Si_Ga–v_Ga(+1) + h⁺ → Si_Ga–v_Ga(+2)", "centre": "repulsive", "energy_released_eV": {"HSE06": 0.45, "DD-r²SCAN": 1.21, "HISS": 1.03, "r²SCAN": 0.49}, "barrier_rests_on_an_extended_curve_in": "HSE06, DD-r²SCAN, HISS and r²SCAN", "barrier_on_the_curves_eV": {"DD-r²SCAN": 0.0, "HISS": 0.04}, "Marcus's_barrier_eV": {"DD-r²SCAN": 0.0, "HISS": 0.02, "r²SCAN": 0.22}, "emitted_light_eV": {"DD-r²SCAN": 0.36, "HISS": 0.09}, "absorbed_light_that_frees_the_carrier_eV": {"HSE06": 1.91, "DD-r²SCAN": 2.83, "HISS": 2.72, "r²SCAN": 2.63}, "doubts_on_the_cross_section": "A point charge overstates the repulsion of so heavy or weakly screened a carrier.", "direct_multiphonon_cross_section_at_300_K_cm²": {"HSE06": 2.4e-21, "DD-r²SCAN": 1.8e-19, "HISS": 5.3e-20}, "its_range_among_the_hybrids_in_decades": 1.9, "in_HSE06": {"coupling_eV_per_u½Å": 0.026, "coupling_taken_at": "Si_Ga–v_Ga(+2)", "Sommerfeld_factor_at_300_K": 1.4e-05, "coefficient_at_300_K_cm³_per_s": 1.5e-14, "cross_section_cm²": {"150 K": 2.3e-23, "450 K": 2.8e-20}, "its_activation_energy_near_300_K_eV": 0.17}}, "agreement_between_methods": {"the_level_lies": {"in the gap's lower half": "HSE06, DD-r²SCAN, HISS and r²SCAN"}, "the_lower_barrier_on_the_curves_is": {"the hole's": "HSE06, DD-r²SCAN and HISS", "the electron's": "r²SCAN"}, "the_electron's_capture_is": {"inverted": "HSE06, DD-r²SCAN, HISS and r²SCAN"}, "the_hole's_capture_is": {"not inverted": "HSE06 and r²SCAN", "inverted": "DD-r²SCAN and HISS"}, "range_of_λ_among_the_hybrids_as_percent_of_its_mean": 22}, "atoms_in_HSE06": {"orbital_that_takes_the_carrier": "By Löwdin's projections at x = 0.5 and one k-point, which can make like atoms differ, it has 60% on O6 (mostly p) and 14% on O8 (mostly p), and 2% on the half of the atoms that is furthest from the defect.", "shortest_distances_between_a_vacancy's_neighbours_Å": ["O–O 1.30 → 1.30 (2.95 in the perfect crystal)", "O–O 2.70 → 2.68 (2.96 in the perfect crystal)", "O–O 2.93 → 2.99 (2.95 in the perfect crystal)", "O–O 2.96 → 2.99 (3.04 in the perfect crystal)", "O–O 3.06 → 3.08 (3.20 in the perfect crystal)", "O–O 3.15 → 3.25 (2.96 in the perfect crystal)"], "columns": "atom | place at x = 0, in Å from the defect's middle | move to x = 1, in Å | moments at x = 0 and 1, in μB | Bader charges likewise", "nearest_atoms": ["Si1 | -0.02 -1.53 0.00 | 0.09 0.07 0.00 | 0.02 0.00 | 3.29 3.29", "O1 | 0.38 2.66 -0.18 | -0.03 -0.02 -0.03 | 0.44 0.45 | -0.38 -0.36", "O2 | -0.08 2.05 -1.23 | -0.03 0.00 -0.04 | 0.50 0.48 | -0.35 -0.36", "O3 | -1.22 -1.55 1.10 | 0.03 0.00 -0.01 | 0.01 0.00 | -1.54 -1.53", "O4 | -0.36 -1.45 -1.60 | -0.01 -0.04 -0.02 | 0.03 0.00 | -1.52 -1.51", "O5 | 0.89 -2.89 0.23 | 0.03 0.00 -0.01 | 0.00 0.00 | -1.51 -1.50", "O6 | 0.94 -0.20 0.37 | 0.09 -0.04 -0.07 | 0.72 0.00 | -0.96 -1.54", "O7 | -1.44 1.55 1.47 | 0.01 0.01 0.01 | 0.01 0.01 | -1.29 -1.29", "O8 | 0.47 0.00 2.83 | -0.04 0.02 0.23 | 0.14 0.00 | -1.25 -1.33", "Ga1 | -0.09 -3.10 -2.96 | -0.01 0.02 0.04 | 0.00 0.00 | 2.05 2.05", "Ga2 | 2.97 0.01 0.65 | -0.13 -0.02 -0.05 | 0.01 0.00 | 2.06 2.06", "O9 | 2.77 1.55 1.99 | -0.02 0.02 0.00 | 0.00 0.00 | -1.33 -1.33", "Ga3 | -1.52 0.14 2.72 | 0.04 -0.01 0.00 | 0.00 0.00 | 2.04 2.04", "O10 | -3.38 -0.09 2.05 | 0.02 0.01 -0.01 | 0.00 0.00 | -1.34 -1.34", "O11 | 4.83 0.03 1.29 | -0.05 0.00 0.00 | 0.00 0.00 | -1.34 -1.34"]}, "curves_in_HSE06": {"columns": "x | Q in u½Å | the cell's energy in eV above its own minimum, of Si_Ga–v_Ga(+2) | of Si_Ga–v_Ga(+1). Brackets mark a point that the curve leaves out, as one charge's electrons are changing their state there or before it, and a dash one that wasn't obtained.", "points": ["-1.66 | -3.69 | 2.608 | –", "-1.23 | -2.73 | 1.406 | –", "-0.81 | -1.81 | 0.605 | (3.566)", "-0.41 | -0.90 | 0.149 | 2.238", "0.00 | 0.00 | 0.000 | 1.166", "0.25 | 0.56 | 0.055 | 0.669", "0.50 | 1.11 | 0.206 | 0.304", "0.75 | 1.67 | (0.320) | 0.078", "1.00 | 2.23 | (0.344) | 0.000", "1.34 | 2.98 | (0.569) | 0.152", "1.67 | 3.71 | (1.095) | 0.617", "1.99 | 4.43 | (1.953) | 1.421", "2.31 | 5.14 | (3.208) | 2.628"]}, "host_crystal": {"primitive_cell_Å": ["0.0000 3.0398 0.0000", "-1.3888 0.0000 5.6410", "6.1283 -1.5199 0.0022"], "supercell_matrix": [[-2, -2, -1], [-4, 1, 0], [1, -1, -2]], "nearest_image_Å": 12.6, "means_over_directions_in_r²SCAN": {"optical_permittivity": 3.78, "static_permittivity": 11.0, "mean_longitudinal_optical_phonon_meV": 80}, "masses_of_one_band_and_valley_in_HSE06": {"electron": {"density_of_states": 0.27, "harmonic_mean": 0.27}, "hole": {"density_of_states": 3.7, "harmonic_mean": 3.6}}}, "notes_on_the_results": {"notes_with_values_in_HSE06_unless_they_name_another_method": ["The search for starts, in HSE06 or r²SCAN, met a state well under its own lowest Si_Ga–v_Ga(+2), at this charge or another, in which the host had rearranged further or another defect had formed. That state wasn't taken as a start.", "In the search for starts this pair at +2 lay above its separated parts at every Fermi level, so there it isn't bound, and would last only while they can't move.", "In HSE06, DD-r²SCAN, HISS and r²SCAN the carrier changes its orbital on the defect between the minima. The curves keep to one orbital, so barriers beyond that change are less sure.", "In r²SCAN an atom ended over 0.25 Å from its start, so the values are for another structure than HSE06's.", "In r²SCAN an atom moves by over 0.6 Å, so one straight vibration describes the change only roughly."]}, "run_times": ["HSE06 relaxation and search for lower electronic states in our DFT code, 3 runs (169 atoms): 28 to 35 s each on one H100.", "HSE06 in our DFT code: both charges' relaxations, the points of both curves, and the searches for lower electronic states (169 atoms): 266 s on one H100.", "HSE06 relaxation of the perfect supercell, and band edges in the primitive cell, in our DFT code (170 atoms): 19 s on one H200.", "HSE06 electron–phonon couplings with the band edges in our DFT code (169 atoms): 210 s on one H100.", "DD-r²SCAN in our DFT code: both charges' relaxations, the points of both curves, and the searches for lower electronic states (169 atoms): 429 s on one H100.", "DD-r²SCAN relaxation of the perfect supercell, and band edges in the primitive cell, in our DFT code (170 atoms): 17 s on one H200.", "HISS in our DFT code: both charges' relaxations, the points of both curves, and the searches for lower electronic states (169 atoms): 360 s on one H100.", "HISS relaxation of the perfect supercell, and band edges in the primitive cell, in our DFT code (170 atoms): 51 s on one H200.", "r²SCAN in our DFT code: both charges' relaxations, the points of both curves, and the searches for lower electronic states (169 atoms): 1,652 s on 32 vCPUs (AMD EPYC 9755).", "r²SCAN relaxation of the perfect supercell, and band edges in the primitive cell, in our DFT code (170 atoms): 20 s on 32 vCPUs (AMD EPYC)."]}